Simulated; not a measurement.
{"formula": "Ca2FeIrO6", "space_group": "C2/m", "property": "relaxed structure and formation energy", "method": {"name": "r²SCAN+U (U = 2.5 eV on Fe)", "program": "our DFT code", "known_error": "On oxides and halides with a U in our tests, it missed measured formation enthalpies by 0.03 eV per atom and volumes by 1% on average. Its competing phases and elements may have used any of our builds. Put on one zero, their energies agreed within 0.13 meV per atom in nine of ten, but about one magnetic run in fifty ended in another state."}, "notes": ["A learned potential took the relaxation's first steps, and DFT finished it. No distortion of lower symmetry was looked for, except any that an order of spins or orbitals brings, so the crystal may be unstable against one.", "The values with spin–orbit coupling rest on a further run, with no atom moved and the spins started along c. All the others leave it out. In our tests on six compounds, our DFT code and VASP differed by 0.01 eV per atom on average in the coupling's effect on the formation energy.", "The hull is built from a list of measured and predicted phases of these elements, in the same method. Most of those were relaxed by a learned potential and then loosely by DFT, which in a few left the potential's cell as it was.", "The energies of the metals with a U, and of O₂, F₂ and Cl₂, each have a shift that is fitted to measured formation enthalpies.", "The states at the Fermi level are averaged over about 0.1 eV.", "A label such as O1 counts that element's sites, in the structure's order.", "The formation energy is relative to fcc Ca, Fe's fitted energy, fcc Ir and O₂'s fitted energy.", "The magnetic orders were compared without spin–orbit coupling, which is strong on Ir, and can change which is lowest.", "r²SCAN+U can choose the wrong magnetic order, or give one to a crystal that really has none."], "caution": "Some of these results are doubtful; see the notes after them.", "structure": {"cell": {"a": 9.413, "b": 5.453, "c": 5.492, "beta": 125.47}, "sites": [["Ca", "4i", 0.2496, 0, 0.7341], ["Fe", "2a", 0, 0, 0], ["Ir", "2d", 0, 0.5, 0.5], ["O", "4i", 0.2539, 0, 0.1597], ["O", "8j", 0.052, 0.2516, 0.3051]], "relaxed_in": "r²SCAN+U (U = 2.5 eV on Fe)", "before_relaxation": {"source": "a calculated one from the Alexandria database", "space_group": "C2/m", "cell": {"a": 9.497, "b": 5.503, "c": 5.541, "beta": 125.37}, "sites": [["Ca", "4i", 0.2493, 0, 0.732], ["Fe", "2a", 0, 0, 0], ["Ir", "2d", 0, 0.5, 0.5], ["O", "4i", 0.2539, 0, 0.1548], ["O", "8j", 0.0555, 0.2507, 0.3079]]}}, "values": {"formation_energy_eV_per_atom": -2.138, "energy_above_hull_meV_per_atom": 25, "band_gap_eV": 0.0, "states_at_fermi_level_per_eV_per_atom": 0.26, "unenhanced_sommerfeld_coefficient_mJ_per_K2_per_mol_of_atoms": 0.61, "density_g_per_cm3": 6.14, "volume_Å3_per_atom": 11.48, "magnetic_order": "ferromagnetic", "kind_of_order_is_decided_in_this_method": true, "net_moment_μB_per_formula_unit": 7.0, "formation_energy_with_spin_orbit_eV_per_atom": -2.152, "band_gap_with_spin_orbit_eV": 0.0, "states_at_fermi_level_with_spin_orbit_per_eV_per_atom": 0.26, "dimensions_of_bonding": 3, "is_polar": false, "nearest_neighbours_Å": {"Ir–O": 1.96, "Fe–O": 1.99, "Ca–O": 2.31}, "neighbours": {"Ca": "11 O (5 at 2.31 to 2.42 and 6 at 2.79 to 3.07 Å) [1 more O at 3.18 Å]", "Fe": "6 O (4 at 1.99 and 2 at 2.01 Å) [FeO₆ octahedron, angles 87 to 93°]", "Ir": "6 O at 1.96 Å [IrO₆ octahedron]", "O1": "1 Ir at 1.96 Å, 1 Fe at 2.01 Å (Ir–O–Fe 150°) and 3 Ca (1 at 2.31 and 2 at 2.79 Å)", "O2": "1 Ir at 1.96 Å, 1 Fe at 1.99 Å (Ir–O–Fe 157°) and 4 Ca (2 at 2.41 to 2.42 and 2 at 3.05 to 3.07 Å)"}, "shortest_distances_of_other_pairs_Å": {"Ca–Ir": 3.28, "Ca–Fe": 3.28, "Ca–Ca": 3.75, "Fe–Ir": 3.83}, "lowest_mixture_of_other_formulas": [{"formula": "Ca5Ir3O12", "space_group": "P-62m", "share_of_atoms": 0.5, "formation_energy_eV_per_atom": -2.248, "structure_is_from": "OQMD"}, {"formula": "Fe2O3", "space_group": "R-3c", "share_of_atoms": 0.25, "formation_energy_eV_per_atom": -1.703, "structure_is_from": "the Materials Project"}, {"formula": "Ca3IrO6", "space_group": "R-3", "share_of_atoms": 0.25, "formation_energy_eV_per_atom": -2.453, "structure_is_from": "OQMD"}], "energy_above_that_mixture_meV_per_atom": 25}, "notes_on_the_results": {"notes": ["Through its 11 O, Ca shares faces with 4 Ca, 3 Fe and 3 Ir, edges with 2 Ca, 1 Fe and 1 Ir, and corners with 10 Ca. Through its 6 O, Fe shares faces with 6 Ca, edges with 2 Ca, and corners with 6 Ir. Through its 6 O, Ir shares faces with 6 Ca, edges with 2 Ca, and corners with 6 Fe.", "Another structure of this formula, one from the Materials Project in space group P2_1/c, lies 21 meV per atom below the crystal. That structure has a formation energy of −2.159 eV per atom and 11.4 Å³ per atom, and is listed with 20 atoms in its primitive cell. On its own mesh of k-points, that structure's gap is zero in r²SCAN+U (a full calculation may find another magnetic order, and a gap that differs by about 1 eV).", "Occupations of the d shells' natural orbitals, out of 1 for each spin, with U = 2.5 eV on Fe: Fe, majority 1.00 × 3, 0.98 × 2 and minority 0.25, 0.23, 0.15, 0.13, 0.11.", "The electrons with a U may settle in several states, and this is the lowest that a search found in this cell.", "Its electrons could fill whole bands, but these overlap the next by at least 0.85 eV.", "The crystal comes out as a metal with its U, which suits insulators: a U favours moments, and an order of charges or orbitals that would open a gap can be missed."]}, "run_times": {"relaxation_and_ground_state": ["The learned potential PET-OMat, first guess at the structure, which DFT may not use (10 atoms): 11 s on 4 vCPUs (AMD EPYC).", "Our DFT code, r²SCAN+U single point, 12 runs (10 atoms): from 7 s (48 k-points, spin-polarised, light settings) to 14 s (162 k-points, spin-polarised, light settings) on 4 vCPUs (AMD EPYC), summing to 2.2 min.", "Our DFT code, r²SCAN+U single point, 12 runs (spin-polarised): from 10 s (20 atoms, 90 k-points, light settings) to 96 s (40 atoms, 256 k-points) on 16 vCPUs (AMD EPYC), summing to 4.7 min.", "Our DFT code, r²SCAN+U search for the lowest filling of the orbitals, 2 runs (10 atoms, 3×3×3 k-mesh, spin-polarised, light settings): 7 to 11 s each on 4 vCPUs (AMD EPYC).", "Our DFT code, r²SCAN+U relaxation, 6 runs (spin-polarised): from 20 s (10 atoms, 7×7×7 k-mesh, 5 steps) to 2.4 min (40 atoms, 256 k-points, 5 steps) on 16 vCPUs (AMD EPYC), summing to 7.3 min.", "Our DFT code, r²SCAN+U single point with band energies, 2 runs (10 atoms, 1,024 k-points, spin-polarised): 19 s (bands at 12 k-points) and 43 s (bands at 476 k-points) on 16 vCPUs (AMD EPYC).", "Our DFT code, r²SCAN+U single point with density of states (10 atoms, 162 k-points, 1,296-point k-mesh for the density of states, spin-polarised): 20 s on 16 vCPUs (AMD EPYC).", "Our DFT code, r²SCAN+U+SOC single point with density of states (10 atoms, 162 k-points, 1,296-point k-mesh for the density of states): 49 s on 16 vCPUs (AMD EPYC).", "Together these used 4.0 vCPU-hours."]}}